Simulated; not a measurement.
{"formula": "La2Ni5Cu5", "space_group": "Pmmm", "property": "orbital make-up of the electronic states", "method": {"name": "r²SCAN, with Löwdin's projections of the states", "program": "our DFT code", "known_error": "In our tests on 61 crystals, our DFT code and VASP agreed within 0.05 eV on a centre and 1 point on a share nine times in ten, but another choice of orbitals often changes a share by 10 to 60% of itself, and typically moves a centre by 0.1 eV, or by 0.3 for an early metal's d and 0.7 for a metal's p."}, "notes": ["Our DFT code projects the states on free atoms' orbitals, made orthogonal by Löwdin's method, and our own script averages over energy, so counts and shares are approximate.", "A shell's centre is the mean energy of the middle 80% of its filled states, over all its element's atoms, and its marks are the means around their 10% and 90% points. Its count includes its share of the bonds, so a formally empty shell has one too.", "Energies are from the Fermi level, and states are counted down to −12 eV, or −17 for La 5d. A shell may have gaps between its marks, so its centre is a mean and needn't be a level. Weight in a distant band can pull a mark far out, and the centre too.", "Densities of states are of both spins, and are converged to about 5%, except beside narrow peaks and in dips. Those at the Fermi level are averaged over about 0.1 eV, so beside a steep edge they take in its tail.", "The rest of the states lies in shells that aren't named, such as most elements' outer s, or in no orbital, as between the atoms. Most metals' empty p shells aren't projected on, so their neighbours' counts and shares take in part of that weight.", "The d shell of La is wide enough to take in part of the neighbours' states, so its weight in the filled states and at the Fermi level can be too high.", "The f shell of La is empty in the free atom, so its count is mixed in from other states, and its weight in the filled states and at the Fermi level depends much on the projection."], "values": {"filled_shells": {"La 5d": {"electrons_per_atom": 2.5, "centre_eV": -3.02, "lower_mark_eV": -5.4, "upper_mark_eV": -0.9}, "La 4f": {"electrons_per_atom": 0.2, "centre_eV": -2.11, "lower_mark_eV": -4.1, "upper_mark_eV": -0.6}, "Ni 3d": {"electrons_per_atom": 8.9, "centre_eV": -1.59, "lower_mark_eV": -3.3, "upper_mark_eV": -0.6}, "Cu 3d": {"electrons_per_atom": 9.7, "centre_eV": -3.31, "lower_mark_eV": -4.3, "upper_mark_eV": -1.9}}, "states_at_the_fermi_level_per_eV_per_atom": 0.53, "mean_states_per_eV_per_atom_in_ranges_from_the_fermi_level": {"−1.5 to 0 eV": 1.58, "−0.3 to 0 eV": 0.56, "0 to 0.3 eV": 0.44, "0 to 1.5 eV": 0.58}, "shares_at_the_fermi_level_percent": {"Ni 3d": 46, "La 5d": 16, "Cu 3d": 8, "La 4f": 2, "the rest": 28}, "states_at_the_fermi_level_per_eV_per_atom_of_its_element": {"La 5d": 0.52, "La 4f": 0.051, "Ni 3d": 0.58, "Cu 3d": 0.096}}, "structure": {"cell": {"a": 3.936, "b": 5.083, "c": 8.761}, "sites": [["La", "1a", 0, 0, 0], ["La", "1g", 0, 0.5, 0.5], ["Ni", "1d", 0.5, 0, 0.5], ["Ni", "4v", 0.5, 0.2486, 0.251], ["Cu", "1f", 0.5, 0.5, 0], ["Cu", "2q", 0, 0, 0.3329], ["Cu", "2r", 0, 0.5, 0.1708]], "relaxed_in": "r²SCAN", "starting_structure": "a calculated one from the Materials Project"}, "ground_state": {"method": "r²SCAN", "program": "our DFT code", "energy_above_hull_meV_per_atom": 0, "magnetic_order": "none"}, "notes_on_the_results": {"notes": ["Within 1.5 eV of the Fermi level the density of states, per eV and atom and averaged over about 0.1 eV, is highest (2.83) at the lower end of that range. Within 1.5 eV of the Fermi level it is lowest (0.36) at +0.40 eV."]}, "run_times": {"this_property": ["Our DFT code, r²SCAN single point with density of states (12 atoms, 252 k-points, 1,768-point k-mesh for the density of states): 26 s on 16 vCPUs (AMD EPYC)."]}}